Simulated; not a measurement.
{"formula": "Ca2PdZn2", "space_group": "Immm", "property": "surface energy and work function", "of": {"face": "(0 1 1)", "termination": "Ca, with Zn at 0.27 Å beneath it as cut"}, "method": {"name": "r²SCAN on a slab", "program": "dft", "known_error": "In our r²SCAN tests, work functions were 0.2 eV too low on average and up to 0.7 (37 faces of 16 crystals), and five elements' mean surface energies within 21% of measurement; compounds' are untested."}, "notes": ["The surface stress is rough: in our test on one face of a metal, it went from 0.8 to 1.9 N/m with the mesh and the thickness.", "The slab is bare and stoichiometric. A learned potential (PET-OMat) chose its cut and starting positions, from which r²SCAN relaxed it. A reconstruction may have been missed, and no other thickness was tried."], "structure": {"cell": {"a": 4.634, "b": 5.032, "c": 9.348}, "sites": [["Ca", "4i", 0, 0, 0.3113], ["Pd", "2b", 0, 0.5, 0.5], ["Zn", "4g", 0, 0.2494, 0]], "relaxed_in": "r²SCAN", "starting_structure": "a calculated one from the Alexandria database", "slab": {"atoms": 20, "thickness_A": 17.7, "surface_cell": {"a": 4.63, "b": 5.79, "gamma": 66.4}}}, "values": {"surface_energy_J_per_m2": 0.8, "work_function_eV": 2.73, "tensile_surface_stress_averaged_over_directions_N_per_m": 1.5, "outer_atoms_move_out_from_slab_middle_A": {"Ca": 0.04}}, "ground_state": {"method": "r²SCAN", "program": "dft", "energy_above_hull_meV_per_atom": 23, "magnetic_order": "none"}, "notes_on_the_results": {"notes": ["The cut breaks 16.3 Ca–Zn (3.17 Å), 12.2 Ca–Ca (3.53 to 3.61 Å), 8.1 Ca–Pd (3.07 Å) and 4.1 Zn–Zn (2.52 Å) bonds per nm², for the two new faces together."]}, "run_times": {"this_property": ["The learned potential PET-OMat, first guess at the structure, which DFT may not use (5 atoms): 10 s on 4 vCPUs (AMD EPYC).", "The learned potential PET-OMat, screening and relaxations of candidate slabs, 3 runs (at most 112 atoms): from 34 s (1 face) to 2.6 min (12 faces) on 16 vCPUs, summing to 3.9 min.", "r²SCAN relaxation in a fixed cell (20 atoms, 64 k-points, cell with vacuum, 4 steps): 70 s on 4 vCPUs (AMD EPYC 9R14).", "r²SCAN relaxation in a fixed cell, 3 runs (cell with vacuum): from 43 s (20 atoms, 64 k-points, 4 steps) to 1.9 min (40 atoms, 32 k-points, 5 steps) on 16 vCPUs (Intel Xeon), summing to 4.3 min.", "r²SCAN single point, 4 runs: from 28 s (5 atoms, 2,160 k-points) to 1.7 min (20 atoms, 132 k-points, cell with vacuum) on 4 vCPUs, summing to 4.6 min.", "r²SCAN single point, 4 runs: from 42 s (10 atoms, 1,056 k-points) to 76 s (40 atoms, 66 k-points, cell with vacuum) on 16 vCPUs (Intel Xeon), summing to 3.8 min.", "Together these used 3.6 vCPU-hours.", "These runs were for 4 cuts of its faces together."]}}